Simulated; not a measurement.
{"formula": "IrP3", "space_group": "Im-3", "property": "point defect", "of": {"defect": "S on P's site"}, "method": {"name": "HSE06 supercell at one k-point, with the atoms held where r²SCAN left them after a search in PBEsol, and corrected for its size", "program": "VASP 6.6.1, with our DFT code for the band gap and the permittivities, our DFT code for the step to the valence-band top, and pydefect 0.10.1 for the correction", "known_error": "Twenty donors' levels were 0.13 eV from measured ones on average, but the eight deeper than 0.1 eV were 0.3 off and the worst 1.2. Any check of this hybrid's levels against measurement, here or in the notes, used r²SCAN's step from the supercell's highest filled level to the valence-band top. None was repeated with the hybrid's own step, which is used here. That step is calculated in our DFT code, and is taken to be the same in VASP."}, "notes": ["Charges from +1 to −1 were calculated, in a supercell of 64 atoms whose images lie 11.4 Å apart. There, at one mean-value k-point, away from Γ, VASP relaxed nine defect structures with PBEsol, and then, with r²SCAN, the best at each charge that the defect held. A relaxation stops, often at its first step in the second functional, once it is predicted to gain under 4 meV more in the first or 8 meV in the second, and that gain is counted. One that runs out of steps may have up to 50 meV left. The size correction (after Kumagai and Oba) uses a static permittivity of 15.9.", "Only the nearest neighbours are listed, so longer bonds may be left out."], "caution": "The crystal's structure or ground state is in some doubt; see the notes after the results.", "values": {"host_band_gap_eV": 0.72, "stable_charges": [0, -1], "transition_levels": [{"charges": "0/-1", "above_valence_band_eV": 0.16, "below_conduction_band_eV": 0.56}]}, "structure": {"cell": {"a": 8.043}, "sites": [["Ir", "8c", 0.25, 0.25, 0.25], ["P", "24g", 0, 0.1392, 0.3542]], "relaxed_in": "r²SCAN", "starting_structure": "a calculated one from the Materials Project"}, "ground_state": {"method": "r²SCAN", "program": "our DFT code", "energy_above_hull_meV_per_atom": 0, "magnetic_order": "none"}, "notes_on_the_results": {"notes": ["VASP then ran HSE06 on three of the defect's structures and on the perfect cell, with the atoms held. Those are the states that were stable in r²SCAN or might become so, and the hybrid hasn't tested any other charge. The valence-band top is the perfect cell's highest level, moved by HSE06's own step from its k-point to the true top, and the gap of 0.7 eV is HSE06's by our DFT code. These values leave out spin–orbit coupling, which widens the ground state's gap by 0.06 eV. The step from the perfect cell's highest filled level to the valence-band top is 1.10 eV, by two HSE06 runs in our DFT code on r²SCAN's structures: the perfect supercell at its one k-point, and the crystal's own cell on a k-mesh. Having only one k-point shifts that level, usually downwards through the exact exchange, and counting the step from it cancels that error.", "As the Fermi level rises through the gap, the defect's charge goes from 0 to −1. (0/−1) lies 0.16 eV above the valence-band top and 0.56 eV below the conduction-band bottom. No positive state was found to be stable in the gap (though the crossing (+1/0) lies only 0.06 eV inside the valence band).", "Counting from the valence-band top, the study from r²SCAN's energies, in the same gap, has (0/−1) at 0.20 eV.", "At a charge of 0, with one unpaired electron and 46% of the atoms' spin on one P, it has 1 P at 2.15 Å and 2 Ir at 2.37 Å, where P had 2 P at 2.24 to 2.35 Å and 2 Ir at 2.35 Å (of which 1 P is now 2.82 Å away). At a charge of −1, it has 1 P at 2.10 Å and 2 Ir at 2.37 Å, where P had 2 P at 2.24 to 2.35 Å and 2 Ir at 2.35 Å (of which 1 P is now 3.30 Å away), and lies 0.9 Å off the site.", "The remaining notes are on the crystal's structure and ground state.", "In r²SCAN, a gap as narrow as this crystal's is often half the real one, or less."]}, "run_times": {"this_property": ["Our DFT code, r²SCAN single point (16 atoms, 32 k-points): 8 s on 4 vCPUs (AMD EPYC).", "Our DFT code, HSE06 single point with band energies (16 atoms, 4×4×4 k-mesh, bands at 2 k-points): 63 s on 16 vCPUs (AMD EPYC).", "Our DFT code, r²SCAN single point with band energies (16 atoms, 5×5×5 k-mesh, bands at 4 k-points): 10 s on 4 vCPUs (AMD EPYC).", "Our DFT code, r²SCAN DFPT Γ-point phonons, permittivity and Born charges with their ground state (16 atoms, 6×6×6 k-mesh, further k-points of its own for the field's response): 79 s on 16 vCPUs (AMD EPYC).", "pydefect, finite-size charge corrections, 10 runs: 2 s each on 4 vCPUs, summing to 20 s.", "Our DFT code, HSE06 single point of the perfect supercell for the step to the valence-band top (64 atoms, 1 k-point): 20 s on 16 vCPUs (Intel Xeon).", "Our DFT code, HSE06 single point with band edges for the step to the valence-band top (16 atoms, 125 k-points): 42 s on 16 vCPUs (Intel Xeon).", "Its runs, timed or not, include those on the perfect crystal, and the semilocal search for the defect's structures."]}}